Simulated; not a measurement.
{"formula": "Dy2TiO5", "space_group": "Pnma", "property": "Bader charges", "method": {"name": "r²SCAN, with Bader's analysis of the density", "program": "our DFT code", "known_error": "In our tests on ten compounds of lanthanides with 4f in the core, our DFT code's charge on the lanthanide was 0.03 to 0.08 e higher than VASP's, and no other element's differed by more."}, "notes": ["Sites are numbered by element in the order of the structure's list, and are given only where an element's atoms differ by 0.05 e or more.", "A Bader charge is not an oxidation state: in a salt it's usually smaller, and in an alloy it also counts how the atoms share the space.", "Our own script averages the atoms' charges, and gives any maximum of the density on a bond between two like atoms of a non-metal or metalloid to those atoms.", "The remaining notes are on the crystal's structure and ground state.", "Dy is calculated as trivalent, with its 4f electrons held in the core, so their moment and levels are left out. Its PAW file is pslibrary's, regenerated with an added f projector that was set by agreement with VASP.", "The gap in r²SCAN is usually too narrow, but the 4f levels that are left out, above all Pr's and Tb's, can really lie inside a wide gap, and make the real one narrower still."], "caution": "The crystal's structure or ground state is in some doubt; see the notes after the results.", "structure": {"cell": {"a": 10.326, "b": 3.681, "c": 11.233}, "sites": [["Dy", "4c", 0.1159, 0.25, 0.2237], ["Dy", "4c", 0.1364, 0.25, 0.5559], ["Ti", "4c", 0.1734, 0.25, 0.8809], ["O", "4c", 0.006, 0.25, 0.846], ["O", "4c", 0.2242, 0.25, 0.043], ["O", "4c", 0.2557, 0.25, 0.7297], ["O", "4c", 0.264, 0.25, 0.3836], ["O", "4c", 0.4937, 0.25, 0.105]], "relaxed_in": "r²SCAN", "starting_structure": "a calculated one from the Materials Project"}, "values": {"mean_charges_e": {"Dy": 2.22, "Ti": 2.28, "O": -1.34}, "charges_of_unlike_sites_e": {"O1": -1.27, "O2": -1.34, "O3": -1.33, "O4": -1.31, "O5": -1.45}, "mean_basin_volumes_Å3": {"Dy": 13.4, "Ti": 7.6, "O": 14.5}}, "ground_state": {"method": "r²SCAN", "program": "our DFT code", "energy_above_hull_meV_per_atom": 0, "magnetic_order_without_4f_moments": "none"}, "notes_on_the_results": {"notes": ["The remaining notes are on the crystal's structure and ground state.", "Learned potentials relaxed some other structures of this formula and put them higher, and DFT didn't calculate them, so one may still be lower."]}, "run_times": {"this_property": ["Our DFT code, r²SCAN single point with Bader charges (32 atoms, 90 k-points): 22 s on 16 vCPUs (AMD EPYC)."]}}